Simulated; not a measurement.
{"formula": "Y2ScZrAs4", "space_group": "P2/m", "property": "Bader charges", "method": {"name": "r²SCAN, with Bader's analysis of the density", "program": "our DFT code", "known_error": "In our tests on over 100 crystals, our DFT code's and VASP's mean charges of an element differed by 0.01 e in the median, and by about 0.3 e at most, in perchlorates, where our DFT code's match a calculation with all the electrons."}, "notes": ["A Bader charge is not an oxidation state: in a salt it's usually smaller, and in an alloy it also counts how the atoms share the space.", "Our own script averages the atoms' charges, and gives any maximum of the density on a bond between two like atoms of a non-metal or metalloid to those atoms.", "Electrons between the atoms, as in an electride, count as an atom's unless the density has a maximum there."], "values": {"mean_charges_e": {"Y": 1.77, "Sc": 1.67, "Zr": 1.79, "As": -1.75}, "mean_basin_volumes_Å3": {"Y": 15.3, "Sc": 11.3, "Zr": 14.7, "As": 30.6}}, "structure": {"cell": {"a": 6.895, "b": 3.979, "c": 6.907, "beta": 109.34}, "sites": [["Y", "1a", 0, 0, 0], ["Y", "1e", 0.5, 0.5, 0], ["Sc", "1f", 0, 0.5, 0.5], ["Zr", "1g", 0.5, 0, 0.5], ["As", "2m", 0.2451, 0, 0.7346], ["As", "2n", 0.2548, 0.5, 0.2648]], "relaxed_in": "r²SCAN", "starting_structure": "a calculated one from the Alexandria database"}, "ground_state": {"method": "r²SCAN", "program": "our DFT code", "energy_above_hull_meV_per_atom": 11, "magnetic_order": "none"}, "run_times": {"this_property": ["Our DFT code, r²SCAN single point with Bader charges (8 atoms, 490 k-points): 10 s on 16 vCPUs (AMD EPYC)."]}}